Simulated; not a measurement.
{"formula": "Gd2ZnO4", "space_group": "C2/m", "property": "vacancy", "of": {"defect": "O vacancy", "site": ["O", "4i", 0.2966, 0, 0.9298], "charge": 0}, "method": {"name": "r²SCAN supercell, relaxed in a fixed cell", "program": "dft", "known_error": "In 25 pure metals the vacancy's energy was 0.3 eV from the measured one on average and up to 1.1 eV off, and O's in twelve oxides 0.8 eV and up to 1.9; no alloy or metallic compound was checked, and of magnetic compounds only two oxides, whose O vacancies were 0.3 and 0.9 eV too high."}, "notes": ["It is in an antiferromagnetic supercell of 84 atoms that repeats every 10.5 Å.", "In the compound the chemical potential of O is at most its element's, and wherever it is lower, the vacancy costs less by as much.", "Only the neutral defect was calculated, though in a crystal with a gap a charged one may cost less.", "An element's sites are numbered in the order in which the structure lists them.", "The remaining notes are on the crystal's structure and ground state.", "The gap in r²SCAN is typically 20 to 30% too narrow, by our tests.", "r²SCAN can choose the wrong magnetic order, or give one to a crystal that really has none."], "caution": "The crystal's structure or ground state is in some doubt; see the notes after the results.", "structure": {"cell": {"a": 13.507, "b": 3.605, "c": 9.823, "beta": 120.53}, "sites": [["Gd", "4i", 0.1136, 0, 0.4515], ["Gd", "4i", 0.3444, 0, 0.1867], ["Zn", "4i", 0.3458, 0, 0.7865], ["O", "4i", 0.0796, 0, 0.6546], ["O", "4i", 0.2551, 0, 0.3655], ["O", "4i", 0.2966, 0, 0.9298], ["O", "4i", 0.4525, 0, 0.7212]], "relaxed_in": "r²SCAN", "starting_structure": "a guess, made by putting other elements into another crystal's structure, and relaxing or resizing it with learned potentials"}, "values": {"formation_energy_with_its_atom_put_in_its_element_eV": 4.57, "the_same_with_no_atom_moved_eV": 5.35, "element_as": "O₂ molecules", "change_of_net_moment_muB": 0.0}, "ground_state": {"method": "r²SCAN", "program": "dft", "energy_above_hull_meV_per_atom": 53, "magnetic_order": "antiferromagnetic", "kind_of_order_is_decided_in_this_method": false}, "notes_on_the_results": {"notes": ["Of the sites that DFT relaxed, the cheapest is O3.", "Relaxing moves the nearest atom, Zn, by 0.27 Å inwards. The only distance that shortens by 0.4 Å or more, to under 3.6 Å, is Gd–Zn, from 3.94 to 3.51 Å.", "The crystal's gap in r²SCAN is 3.45 eV, and the vacancy leaves 2.0 electrons in it, about 1.0 eV above the valence band.", "A learned potential (PET-OMat) gave DFT its first guesses, and found no other low minimum by pushing the atoms around this vacancy. From the undistorted crystal, DFT reached the same energy. Also relaxed: O4, 0.07 eV higher (its largest move is Zn's 0.55 Å and its highest filled level lies about 1.2 eV above the valence band); O2, 0.61 eV higher (its largest move is Zn's 0.56 Å, its shortest new contact is Zn–Zn at 2.52 Å and its highest filled level lies about 1.4 eV above the valence band); O1 from its first guess, 0.69 eV higher (its largest move is Zn's 1.23 Å, its shortest new contact is Zn–Zn at 2.45 Å and its highest filled level lies about 1.3 eV above the valence band); O1 from the undistorted crystal, 2.08 eV higher.", "The remaining notes are on the crystal's structure and ground state.", "The magnetic order is undecided, since the lowest states are too close to rank with confidence."]}, "run_times": {"this_property": ["The learned potential PET-OMat, relaxations of a supercell with a vacancy (83 atoms, 4 defect positions): 1.7 min on 16 vCPUs (AMD EPYC).", "r²SCAN relaxation in a fixed cell, 10 runs (6 k-points, spin-polarised): from 59 s (84 atoms, 6 steps) to 3.6 min (83 atoms, 18 steps) on 16 vCPUs (AMD EPYC), summing to 23 min.", "r²SCAN single point, 8 runs (spin-polarised): from 16 s (28 atoms, 54 k-points) to 2.4 min (83 atoms, 18 k-points) on 16 vCPUs (AMD EPYC), summing to 9.1 min.", "Together these used 9.0 vCPU-hours.", "Its runs, timed or not, include those on the perfect crystal, but not any shared ones behind its element's energy."]}}